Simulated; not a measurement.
{"formula": "CdTe", "space_group": "P6_3/m", "property": "relaxed structure and formation energy", "method": {"name": "r²SCAN+rVV10", "program": "dft"}, "notes": ["A learned potential took the relaxation's first steps, and DFT finished it. No distortion of lower symmetry was looked for, except any that an order of spins or orbitals brings, so the crystal may be unstable against one.", "The values with spin–orbit coupling rest on a further run, with no atom moved. All the others leave it out.", "The hull is built from a list of measured and predicted phases of these elements, in the same method. Most of those were relaxed by a learned potential and then loosely by DFT, which in a few left the potential's cell as it was.", "The formation energy is relative to hcp Cd and trigonal Te.", "The gap in r²SCAN+rVV10 is typically 20 to 30% too narrow, by our tests.", "With spin–orbit coupling a gap in r²SCAN+rVV10 is usually too narrow, so it needn't be nearer the real one than the gap without."], "structure": {"cell": {"a": 11.182, "c": 4.702}, "sites": [["Cd", "6h", 0.075, 0.4188, 0.25], ["Te", "6h", 0.0884, 0.6834, 0.25]], "relaxed_in": "r²SCAN+rVV10", "before_relaxation": {"source": "a calculated one from the Alexandria database", "space_group": "P6_3/m", "cell": {"a": 11.343, "c": 4.771}, "sites": [["Cd", "6h", 0.0768, 0.4159, 0.25], ["Te", "6h", 0.0868, 0.679, 0.25]]}}, "values": {"formation_energy_eV_per_atom": -0.378, "energy_above_hull_meV_per_atom": 138, "cohesive_energy_eV_per_atom": 2.3, "band_gap_eV": 1.34, "gap_is_direct": true, "least_direct_gap_eV": 1.34, "density_g_per_cm3": 4.7, "volume_Å3_per_atom": 42.43, "magnetic_order": "none", "formation_energy_with_spin_orbit_eV_per_atom": -0.371, "band_gap_with_spin_orbit_eV": 1.15, "least_direct_gap_with_spin_orbit_eV": 1.15, "dimensions_of_bonding": 3, "is_polar": false, "nearest_neighbours_Å": {"Cd–Te": 2.78}, "neighbours": {"Cd": "4 Te (1 at 2.78, 2 at 2.84 and 1 at 2.89 Å) [CdTe₄ tetrahedron, angles 96 to 120°]", "Te": "4 Cd (1 at 2.78, 2 at 2.84 and 1 at 2.89 Å)"}, "shortest_distances_of_other_pairs_Å": {"Cd–Cd": 3.83}, "lowest_mixture_of_other_formulas": [{"formula": "CdTe2", "space_group": "Pa-3", "share_of_atoms": 0.75, "formation_energy_eV_per_atom": -0.306, "structure_is_by_analogy": true}, {"formula": "Cd", "share_of_atoms": 0.25}], "energy_above_that_mixture_meV_per_atom": -149}, "measured": ["Measured on CdTe (F-43m): band gap 1.56 eV (0 K).", "Measured on CdTe (F-43m): band gap 1.45 eV (bulk).", "Measured on CdTe (F-43m): band gap 1.44 eV.", "Measured on CdTe (F-43m): band gap 1.5 eV (bulk).", "Measured on CdTe (F-43m): band gap 1.51 eV (single crystal, 300 K, optical absorption).", "Measured on CdTe (β, F-43m): band gap 1.44 eV (300 K).", "Measured on CdTe (zincblende, F-43m): cohesive energy 2.08 eV per atom.", "Measured on CdTe (F-43m): cohesive energy 2.2 eV per atom.", "Measured on CdTe (F-43m): cohesive energy 2.06 eV per atom (heats of formation).", "Measured on CdTe (cubic, F-43m): density 5.86 g/cm³.", "Measured on CdTe (sphalerite, F-43m): density 5.8569 g/cm³ (298 K, X-ray density).", "Measured on CdTe (F-43m): formation enthalpy -24.3 kcal/mol, or -0.5269 eV/atom (298 K).", "Measured on CdTe (zincblende, F-43m): formation enthalpy -100 kJ/mol.", "Measured on CdTe (zincblende, F-43m): formation enthalpy -22.1 kcal/mol.", "Measured on CdTe (F-43m): volume 34.01 Å³/atom (diffraction)."], "notes_on_the_results": {"notes": ["Through its 4 Te, Cd shares edges with 2 Cd, and corners with 8 Cd (Cd–Te–Cd 112 to 122°).", "The crystal lies 138 meV per atom above another structure of this formula, a measured one (COD 9008840) in space group F-43m. That structure has a formation energy of −0.517 eV per atom and 34.7 Å³ per atom, and is listed with 2 atoms in its primitive cell. On its own mesh of k-points, that structure's gap is 1.2 eV in r²SCAN+rVV10.", "No moments survive from a start with parallel spins.", "The band gap is direct, at Γ."], "on_the_method": {"known_error": "On compounds with a large volume per atom in our tests, it missed measured formation enthalpies by 0.06 eV per atom and volumes by 1.7% on average. Its competing phases and elements may have used any of our builds. Put on one zero, their energies agreed within 0.13 meV per atom in nine of ten, but about one magnetic run in fifty ended in another state."}}, "run_times": {"relaxation_and_ground_state": ["The learned potential PET-MAD, first guess at the structure, which DFT may not use (12 atoms): 12 s on 4 vCPUs (AMD EPYC).", "r²SCAN+rVV10 single point, 2 runs (12 atoms, 20 k-points): 9 s and 18 s (spin-polarised) on 4 vCPUs (Intel Xeon).", "r²SCAN+rVV10 relaxation (12 atoms, 20 k-points, 8 steps): 39 s on 4 vCPUs (Intel Xeon).", "r²SCAN+rVV10 relaxation (12 atoms, 128 k-points, 2 steps): 8 s on 16 vCPUs (AMD EPYC).", "r²SCAN+rVV10 single point with band energies (12 atoms, 20 k-points, bands at 40 k-points): 10 s on 16 vCPUs (AMD EPYC).", "r²SCAN+rVV10 single point with band energies (12 atoms, 20 k-points, bands at 3 k-points): 13 s on 4 vCPUs (Intel Xeon).", "r²SCAN+rVV10+SOC single point with band energies, 2 runs (12 atoms, 20 k-points): 10 s (with a search for the band edges over many further k-points) and 11 s (bands at 7 k-points) on 16 vCPUs (AMD EPYC).", "Together these used 16 vCPU-minutes."]}}